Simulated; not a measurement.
{"property": "local vibrational modes of a defect", "host": "bulk 2H-WS₂", "formula": "WS2", "defect": "an interstitial H", "symbol": "H_i", "charge": "+1", "space_group_of_the_host": "P6_3/mmc", "series": ["Local modes of an interstitial atom in bulk 2H-WS₂", "Local modes of H_i in bulk 2H-WS₂, by charge", "Local modes of H_i(+1) across hosts"], "method": "Every value is calculated by DFT, and not measured, in the plane-wave PAW program VASP 6.6.1, and is in the meta-GGA r²SCAN unless it's under another method's name. The cell has 72 sites, on the measured lattice (Schutte et al., Journal of Solid State Chemistry, 1987, doi:10.1016/0022-4596(87)90057-0), with one mean-value k-point, a cutoff of 500 eV and the PAW files H_GW, S_GW and W_sv_GW. Its charge has a uniform background, and its forces no correction for that. Each run began with a rough one in PBEsol, from neutral atoms, whose mismatch in charge can set off a BRMIX warning there. The form and spin that it starts from were the lowest at this charge in HSE06, in a search of many sites, shapes and spins in our DFT code, on an earlier build, in which this charge is stable for some Fermi levels. That leaves out states whose carrier spreads into the host's bands. Such a search misses a lower form in about 4% of cases. r²SCAN relaxed that start, and moved the light atom (H#1) by ±0.02 Å along three axes. The other force constants began as the perfect supercell's in r²SCAN, with guessed springs for new bonds. Those that a local mode needs were then calculated, by further moves along it, until at least 95% of it lay along calculated moves. That analysis is by our own code. To compare methods, the screened hybrid HSE06 and the GGAs PBEsol and RPBE were each set to relax the defect in that cell, and to move it there along the highest of those modes, up to three (only the highest of a degenerate set), allowing for a small change in their shape. All keep that one lattice. Each method's own would change its values. There is no dispersion term, spin–orbit coupling, temperature or zero-point expansion of the lattice.", "lab_check": "For modes of H, r²SCAN passed a check against 43 measured lines, mostly stretches, in Si, Ge, III–V and II–VI compounds and oxides. Taking the anharmonic fundamental where one is given, it was 3.3% off on average and 12% at worst, and its changes between defects in one host were 15% off, with the right sign in all 61 that were over 3%. Ten of those stretches have only a harmonic value, which was 5% too high on average. With the same anharmonic shifts, HSE06 was about 4% off (mostly too high), PBEsol 6% (mostly too low) and RPBE 3%. Over both H and heavier atoms, 45 isotope shifts were 4.6% off. Most of the measured lines were read in abstracts, reviews and tables, and no mode in a gap of the host's bands was among them.", "known_error": "In 95 defects in oxides, nitrides and other crystals with wide gaps, a cell of about twice this size changed local modes by 0.5% on average and 2.6% at most, but for one that relaxed otherwise. A 2×2×2 k-mesh changed those of about 120 defects by 0.2% on average and 3% at most. Harder PAW files at 950 eV changed 115 defects' modes by 0.5% on average and 7% at most. Moving every atom changed three defects' by at most 0.2%. A mode near a band's edge can count as local in one cell and not in another, and one can be missed if it's weakly localised, above all in a gap, or if it lies mostly on a displaced neighbour. Under 1,000 cm⁻¹ HSE06's values, which come from its forces, are now and then rough. ", "definitions": "A local mode here lies outside the perfect crystal's phonon bands (over 1% above their top, or in a gap and 2.5% clear of them), and has at least 30% of its kinetic energy on the light atoms and their neighbours. The defect's other atoms may have modes of their own, which are given apart, and only where they were calculated and lie over 2% above the bands. The point group is that of the atoms within about 3 Å of the defect, to 0.05 Å. Modes that it makes degenerate are given as one, at their mean, since the cell's shape and its k-points can split them, and can lower the point group too. Wavenumbers are harmonic unless they're called anharmonic, and are for each element's commonest isotope. Whether a mode shows in infrared absorption or Raman scattering isn't calculated. A light atom's force constants and own wavenumbers are with every other atom held, along its three principal axes, and aren't lines of a spectrum. Its quartiles are those of the wavenumbers among which its kinetic energy along that axis is shared once all atoms move. Inside the host's bands these are rough, since they rest mostly on the perfect crystal's force constants, and are no sharp lines. A small v is a vacancy.", "structure_in_r²SCAN": {"shape": "One H lies between the sites, with 3 W at 1.85 Å.", "point_group": "D3h", "atoms_Å": {"H#1": "0.000 0.000 0.000", "W#2": "-0.001 -1.848 0.001", "W#3": "-1.601 0.927 0.001", "W#4": "1.601 0.927 0.001"}, "largest_force_left_eV/Å": 0.008}, "electrons_in_r²SCAN": {"net_spin_μB": 0, "least_gap_within_one_spin_at_the_k_point_eV": 1.37, "energies_of_other_net_spins_above_it_unrelaxed_eV": {"2 μB": 1.4}}, "top_of_the_host's_phonon_bands_in_r²SCAN": "449 cm⁻¹, from the force constants of a perfect cell of 120 sites. Those lack the long-range field of the longest longitudinal optical waves, which may lie higher, or in a gap. Without that field a gap among the optical bands can also close, and a mode in it then isn't listed.", "local_modes": [{"r²SCAN_wavenumber_cm⁻¹": 1584, "degeneracy": 2, "split_in_this_cell_into_cm⁻¹": [1590, 1579], "lies": "253% above the host's phonon bands", "shares_of_its_kinetic_energy": {"H#1": 1.0}, "isotopes_in_r²SCAN": [{"change": "D in place of H at H#1", "wavenumber_cm⁻¹": 1123, "shift_cm⁻¹": -461.3, "ratio_of_H's_to_D's": 1.411}], "by_method_cm⁻¹": {"r²SCAN": 1590, "HSE06": 1605, "PBEsol": 1584, "RPBE": 1580}, "methods'_range_as_%_of_their_mean": 1.6}, {"r²SCAN_wavenumber_cm⁻¹": 744, "degeneracy": 1, "lies": "66% above the host's phonon bands", "shares_of_its_kinetic_energy": {"H#1": 0.95}, "moves_for_a_longest_of_1": {"H#1": "0.00 0.00 -1.00"}, "direction_of_H#1's_move": "0° from the c axis", "isotopes_in_r²SCAN": [{"change": "D in place of H at H#1", "wavenumber_cm⁻¹": 542, "shift_cm⁻¹": -201.9, "ratio_of_H's_to_D's": 1.372}], "by_method_cm⁻¹": {"r²SCAN": 744, "HSE06": 714, "PBEsol": 626, "RPBE": 659}, "methods'_range_as_%_of_their_mean": 17.3}, {"r²SCAN_wavenumber_cm⁻¹": 204, "degeneracy": 1, "lies": "in the gap between the host's phonon bands, from 190 to 299 cm⁻¹", "motion": "It's mostly a motion of other atoms, with under a tenth of its kinetic energy on H#1.", "shares_of_its_kinetic_energy": {"W#3": 0.23, "W#4": 0.23, "W#2": 0.22}, "moves_for_a_longest_of_1": {"W#2": "0.01 -0.96 0.00", "W#3": "-0.88 0.47 0.00", "W#4": "0.88 0.46 0.00"}, "changes_of_bonds_with_those_moves": {"H#1–W#2": 0.97, "H#1–W#4": 0.99, "H#1–W#3": 0.99}, "by_method_cm⁻¹": {"r²SCAN": 204, "HSE06": 207, "PBEsol": 197, "RPBE": 199}, "methods'_range_as_%_of_their_mean": 5.2}], "light_atoms_in_r²SCAN": [{"atom": "H#1", "neighbours_Å": {"W#2": 1.848, "W#4": 1.85, "W#3": 1.85}, "principal_axes": [{"axis": "-1.00 0.09 0.00", "force_constant_eV/Å²": 9.33, "own_wavenumber_cm⁻¹": 1587, "quartiles_cm⁻¹": [1590, 1590, 1590]}, {"axis": "0.09 1.00 0.00", "force_constant_eV/Å²": 9.2, "own_wavenumber_cm⁻¹": 1576, "quartiles_cm⁻¹": [1580, 1580, 1580]}, {"axis": "0.00 0.00 1.00", "force_constant_eV/Å²": 1.98, "own_wavenumber_cm⁻¹": 730, "quartiles_cm⁻¹": [740, 740, 740]}], "harmonic_zero_point_energy_saved_by_D_meV": 70}], "bonds_by_method_Å": {"mean from H#1 to W#2, W#4 and W#3": {"r²SCAN": 1.849, "HSE06": 1.851, "PBEsol": 1.851, "RPBE": 1.853}}, "host_crystal": {"primitive_cell_Å": ["3.1530 0.0000 0.0000", "-1.5765 2.7306 0.0000", "0.0000 0.0000 12.3230"], "supercell_matrices": {"72 sites": [[-2, 2, 0], [-4, -2, 0], [1, 0, 1]]}}, "run_times": ["r²SCAN relaxation, force constants and local modes, in VASP, in the small cell (73 atoms): 1,919 s on 16 vCPUs (AMD EPYC).", "HSE06 relaxation and displacements, in VASP, in the small cell (73 atoms): 2,611 s on 32 vCPUs (AMD EPYC).", "PBEsol relaxation and displacements, in VASP, in the small cell (73 atoms): 575 s on 16 vCPUs (AMD EPYC).", "RPBE relaxation and displacements, in VASP, in the small cell (73 atoms): 699 s on 16 vCPUs (AMD EPYC).", "r²SCAN single point at another spin, in VASP, in the small cell (73 atoms): 222 s on 16 vCPUs (Intel Xeon)."]}